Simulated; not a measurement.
{"formula": "BaPtTeO6", "space_group": "P312", "property": "surface energy and band edges", "of": {"face": "(1 0 -1 1)", "terminations": ["2 O, with Pt at 0.54 Å beneath it as cut", "2 O, with Te at 0.52 Å beneath it as cut"]}, "method": {"name": "r²SCAN on a slab", "program": "dft"}, "notes": ["The cut breaks 5.1 Ba–O (2.68 Å), 2.6 Pt–O (2.02 Å) and 2.6 Te–O (1.95 Å) bonds per nm², for the two new faces together.", "The slab's two sides differ, so its energy and stress are their means, and any pair of numbers is in the order of the terminations.", "The slab is bare and stoichiometric. A learned potential (PET-OMat) chose its cut.", "The values leave out spin–orbit coupling.", "The remaining notes are on the crystal's structure and ground state.", "In our tests on compounds of Rh, Ir, Pd, Pt or Au with oxygen or a halogen, the gap in r²SCAN was typically 30 to 50% narrower than HSE06's, which may itself be too wide.", "With spin–orbit coupling a gap in r²SCAN is usually too narrow, so it needn't be nearer the real one than the gap without."], "caution": "Some of these results are doubtful; see the notes after them.", "structure": {"cell": {"a": 5.255, "c": 5.831}, "sites": [["Ba", "1a", 0, 0, 0], ["Pt", "1d", "1/3", "2/3", 0.5], ["Te", "1f", "2/3", "1/3", 0.5], ["O", "6l", 0.3773, 0.01, 0.6865]], "relaxed_in": "r²SCAN", "starting_structure": "a calculated one, made by putting other elements into a structure from the Materials Project or the Crystallography Open Database and relaxing it with the learned potential PET-OMat", "slab": {"atoms": 45, "thickness_A": 17.9, "surface_cell": {"a": 5.26, "b": 7.85, "gamma": 70.4}}}, "values": {"mean_surface_energy_J_per_m2": null, "ionisation_energy_eV": null, "electron_affinity_eV": null}, "ground_state": {"method": "r²SCAN", "program": "dft", "energy_above_hull_meV_per_atom": 0, "magnetic_order": "none"}, "notes_on_the_results": {"notes": ["As cut, the slab has an electric field inside, from a polar cut or from charge that passes between its sides, and it wasn't relaxed. Another termination of this face needn't have one. Such a field tilts a slab's levels, and makes its energy depend on its thickness. So its figures are unreliable, and none is given as a value."], "on_the_method": {"known_error": "None applies, since it gives no value."}}, "run_times": {"this_property": ["The learned potential PET-OMat, first guess at the structure, which DFT may not use (9 atoms): 10 s on 4 vCPUs (AMD EPYC).", "The learned potential PET-OMat, screening and relaxations of candidate slabs, 4 runs (at most 128 atoms): from 2.0 min (1 face) to 11 min (13 faces) on 16 vCPUs (AMD EPYC), summing to 18 min.", "r²SCAN relaxation in a fixed cell, 8 runs (cell with vacuum): from 22 s (27 atoms, 12 k-points, 7 steps) to 3.3 min (81 atoms, 20 k-points, 8 steps) on 16 vCPUs (AMD EPYC), summing to 11 min.", "r²SCAN single point, 17 runs: from 18 s (54 atoms, 6 k-points, cell with vacuum) to 2.9 min (81 atoms, 42 k-points, cell with vacuum) on 16 vCPUs (AMD EPYC), summing to 19 min.", "r²SCAN single point, 4 runs: from 14 s (9 atoms, 84 k-points) to 34 s (27 atoms, 16 k-points, cell with vacuum) on 4 vCPUs (AMD EPYC), summing to 90 s.", "r²SCAN single point with band energies, 2 runs (cell with vacuum): 78 s (72 atoms, 12 k-points, bands at 18 k-points) and 3.8 min (81 atoms, 42 k-points, bands at 14 k-points) on 16 vCPUs (AMD EPYC).", "r²SCAN single point with band energies, 2 runs (9 atoms, bands at 1 k-point): 8 s (4×4×4 k-mesh) and 9 s (81 k-points) on 4 vCPUs (AMD EPYC).", "HSE06 single point with band energies (9 atoms, 81 k-points, bands at 2 k-points): 20 s on 16 vCPUs (AMD EPYC).", "HSE06 single point, 3 runs (cell with vacuum): from 59 s (27 atoms, 16 k-points) to 4.9 min (54 atoms, 9 k-points) on 16 vCPUs (AMD EPYC), summing to 7.7 min.", "Together these used 16 vCPU-hours.", "These runs were for 5 cuts of its faces together."]}}